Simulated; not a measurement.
{"formula": "Rb2AuH3", "space_group": "C2/c", "property": "elastic stiffness", "method": {"name": "r²SCAN, from the stresses under strains of about 1% with the atoms relaxed, at 0 K", "program": "dft", "known_error": "In our tests of r²SCAN on semiconductors and insulators without moments, the bulk modulus was typically 6% from the measured one (167 crystals), and the shear modulus 4%, mostly too high (57)."}, "notes": ["The constants are the independent ones, in Voigt's notation, with x along a and y in the plane of a and b.", "The first three moduli are a polycrystal's, as Hill's means of Reuss's and Voigt's bounds, and they give the sound speeds and the Debye temperature. The hydrostatic bulk modulus is a single crystal's, in the limit of zero pressure. The minimum conductivity is Cahill's estimate of what vibrations alone would carry in the same solid fully disordered, at high temperature, and isn't the crystal's.", "An elastically stable crystal can still have unstable vibrations.", "The values leave out spin–orbit coupling.", "The remaining notes are on the crystal's structure and ground state.", "The gap in r²SCAN is typically 20 to 30% too narrow, by our tests."], "values": {"bulk_modulus_GPa": 11.8, "shear_modulus_GPa": 5.4, "young_modulus_GPa": 14.1, "poisson_ratio": 0.3, "elastically_stable": true, "elastic_constants_GPa": {"C11": 22.5, "C12": 8.6, "C13": 11.0, "C22": 14.0, "C23": 8.6, "C33": 21.9, "C44": 4.9, "C55": 6.4, "C66": 8.3, "C15": -0.5, "C25": 3.7, "C35": 1.2, "C46": -1.1}, "density_g_per_cm3": 4.48, "hydrostatic_bulk_modulus_GPa": 10.8, "bulk_modulus_bounds_GPa": [10.8, 12.8], "shear_modulus_bounds_GPa": [4.9, 5.9], "universal_anisotropy_index": 1.2, "bulk_over_shear_modulus": 2.17, "young_moduli_along_x_y_z_GPa": [14.2, 7.6, 14.7], "linear_compressibilities_along_x_y_z_per_TPa": [10.3, 65.2, 17.1], "longitudinal_sound_speed_km_per_s": 2.06, "transverse_sound_speed_km_per_s": 1.1, "mean_sound_speed_km_per_s": 1.23, "debye_temperature_K": 129, "minimum_lattice_thermal_conductivity_W_per_m_K": 0.29}, "structure": {"cell": {"a": 11.166, "b": 7.189, "c": 7.997, "beta": 121.07}, "sites": [["Rb", "8f", 0.1659, 0.1768, 0.1854], ["Au", "4e", 0, 0.5601, 0.25], ["H", "4e", 0, 0.8276, 0.25], ["H", "8f", 0.16, 0.4899, 0.9356]], "relaxed_in": "r²SCAN", "starting_structure": "a calculated one from the Alexandria database"}, "ground_state": {"method": "r²SCAN", "program": "dft", "energy_above_hull_meV_per_atom": 42, "magnetic_order": "none"}, "run_times": {"this_property": ["r²SCAN relaxation in a fixed cell for the elastic constants, 9 runs (12 atoms, 75 k-points): from 7 s (1 step) to 24 s (4 steps) on 16 vCPUs (Intel Xeon), summing to 2.5 min."]}}